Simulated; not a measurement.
{"formula": "ScMg3Au2", "space_group": "Pmc2_1", "property": "Bader charges", "method": {"name": "r²SCAN, with Bader's analysis of the density", "program": "our DFT code", "known_error": "In our tests on over 100 crystals, our DFT code's and VASP's mean charges of an element differed by 0.01 e in the median, and by about 0.3 e at most, in perchlorates, where our DFT code's match a calculation with all the electrons."}, "notes": ["Sites are numbered by element in the order of the structure's list, and are given only where an element's atoms differ by 0.05 e or more.", "A Bader charge is not an oxidation state: in a salt it's usually smaller, and in an alloy it also counts how the atoms share the space.", "Our own script averages the atoms' charges, and gives any maximum of the density on a bond between two like atoms of a non-metal or metalloid to those atoms.", "Electrons between the atoms, as in an electride, count as an atom's unless the density has a maximum there.", "The values leave out spin–orbit coupling."], "values": {"mean_charges_e": {"Sc": 1.57, "Mg": 1.5, "Au": -3.04}, "charges_of_unlike_sites_e": {"Au1": -3.08, "Au2": -3.01}, "mean_basin_volumes_Å3": {"Sc": 12.5, "Mg": 7.0, "Au": 42.7}}, "structure": {"cell": {"a": 4.343, "b": 8.328, "c": 6.561}, "sites": [["Sc", "2a", 0, 0.0701, 0], ["Mg", "2a", 0, 0.3117, 0.3805], ["Mg", "2b", 0.5, 0.1985, 0.6796], ["Mg", "2b", 0.5, 0.4238, 0.0682], ["Au", "2a", 0, 0.3715, 0.7896], ["Au", "2b", 0.5, 0.1171, 0.277]], "relaxed_in": "r²SCAN", "starting_structure": "a calculated one from the Alexandria database"}, "ground_state": {"method": "r²SCAN", "program": "our DFT code", "energy_above_hull_meV_per_atom": 8, "magnetic_order": "none"}, "run_times": {"this_property": ["Our DFT code, r²SCAN single point with Bader charges (12 atoms, 360 k-points): 65 s on 4 vCPUs (AMD EPYC)."]}}